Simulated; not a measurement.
{"formula": "CaIn6Te10", "space_group": "C2", "property": "spin–orbit splittings at the band edges", "method": {"name": "r²SCAN with spin–orbit coupling", "program": "dft", "known_error": "In our tests on 11 semiconductors with no atom heavier than tellurium, r²SCAN's split-off energies were typically 5% under the measured ones (in Carrier and Wei, arXiv:cond-mat/0403409), while its gaps are usually too narrow, and its spin splittings have had only one test against measurement (Sakano et al., arXiv:1205.3005)."}, "notes": ["The bands, and so the gap, were made self-consistent with spin–orbit coupling, with no atom moved.", "Coordinates of k are in the reciprocal axes of the conventional cell.", "The remaining notes are on the crystal's structure and ground state.", "The gap in r²SCAN+rVV10 is typically 20 to 30% too narrow, by our tests.", "With spin–orbit coupling a gap in r²SCAN+rVV10 is usually too narrow, so it needn't be nearer the real one than the gap without."], "caution": "Some of these results are doubtful; see the notes after them.", "values": {"r²SCAN_gap_without_the_coupling_eV": 1.36, "r²SCAN_gap_with_the_coupling_eV": 1.19, "valence_top_at": "Γ", "conduction_bottom_at": "near k = (0.04, 0.54, 0.27)", "valence_spin_splitting_meV": 0, "valence_spin_splitting_coefficient_α_eV_Å": 0.24, "conduction_spin_splitting_meV": 71}, "structure": {"cell": {"a": 15.385, "b": 15.035, "c": 10.649, "beta": 90.52}, "sites": [["Ca", "4c", 0.1274, 0.0024, 0.2543], ["In", "4c", 0.0377, 0.6623, 0.3291], ["In", "4c", 0.0462, 0.174, 0.8278], ["In", "4c", 0.1439, 0.8604, 0.5736], ["In", "4c", 0.2075, 0.2394, 0.1279], ["In", "4c", 0.216, 0.5243, 0.1569], ["In", "4c", 0.2451, 0.2939, 0.749], ["Te", "2a", 0, 0.0404, 0], ["Te", "2b", 0, 0.9658, 0.5], ["Te", "4c", 0.0541, 0.4897, 0.2508], ["Te", "4c", 0.085, 0.7969, 0.1605], ["Te", "4c", 0.0953, 0.2075, 0.3289], ["Te", "4c", 0.1166, 0.3302, 0.9341], ["Te", "4c", 0.1312, 0.6752, 0.5651], ["Te", "4c", 0.1675, 0.8762, 0.8355], ["Te", "4c", 0.1842, 0.1257, 0.6674], ["Te", "4c", 0.2093, 0.5769, 0.905], ["Te", "4c", 0.2192, 0.4252, 0.5689]], "relaxed_in": "r²SCAN+rVV10", "starting_structure": "a guess, made by putting other elements into another crystal's structure, and relaxing or resizing it with learned potentials"}, "ground_state": {"method": "r²SCAN+rVV10", "program": "dft", "energy_above_hull_meV_per_atom": 6, "magnetic_order": "none"}, "notes_on_the_results": {"notes": ["Without the coupling, the valence edge at Γ has three levels within 310 meV. With it, the second pair of levels there lies 222 meV lower than the first, and the third 395 meV lower. The closest fit to one threefold level has a split-off energy of 203 meV. That doesn't count as a value, since levels so far apart may be unrelated, and fit by chance.", "Without the coupling, the conduction edge isn't a threefold level that lies clear of the other bands, so it gets no split-off energy.", "Spins at the valence edge: the band's two branches lie within 1 meV of each other. Near Γ they part by 2αk, with a linear coefficient α of 0.24 eV Å roughly along [1 0 3], 0.08 along [3 0 −1], and next to nothing at right angles to both. The spins mix Rashba's pattern with a radial one. Their component along any one axis makes up at most 88% of their squared length, with each direction of k weighted by its splitting squared. Rashba's pattern makes up 70% of the spins' squared length, with the same weights.", "Spins at the conduction edge: the band's two branches lie 71 meV apart. The edge is a valley away from the k-points at which time reversal makes them meet, so it has no linear coefficient. Of such points the band comes nearest to the edge at Γ, 30 meV higher, near which its branches part by 2αk, with α of 0.12 eV Å roughly along [1 0 3], 0.09 along [0 1 0], and next to nothing at right angles to both.", "The remaining notes are on the crystal's structure and ground state.", "The ground state's band edges weren't searched for again with spin–orbit coupling, so its gap with that may be too wide."]}, "run_times": {"this_property": ["r²SCAN single point, 2 runs (34 atoms): 19 s (12 k-points) and 70 s (32 k-points) on 16 vCPUs (Intel Xeon).", "r²SCAN single point with band energies, 2 runs (34 atoms, 12 k-points): 33 s (bands at 20 k-points) and 86 s (bands at 29 k-points) on 16 vCPUs.", "r²SCAN+SOC single point with band energies (34 atoms, 12 k-points, with a search for the band edges over many further k-points): 21 min on 16 vCPUs (Intel Xeon).", "Together these used 6.5 vCPU-hours."]}}